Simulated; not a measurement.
{"material": "amorphous SiO₂/largely crystalline HfO₂ with an oxide layer of 50% Ga and 50% Lu", "family": "dipole layers between amorphous silica and largely crystalline hafnia", "design": {"dopant": "Ga", "codopant": "Lu", "share": 50}, "added_cations_1e14_per_cm2": {"Ga": 3.63, "Lu": 3.63}, "method": "Learned potentials made this structure. NEP89 quenched the two films, and PET-MAD relaxed them, and then, with every mass set to 25 u, melted the middle of the stack at 5000 K, held it at 3200 K for 4.5 ps, cooled it to 1400 K in 9 ps and then to 100 K, and relaxed it. r²SCAN at 500 eV (PAW, Γ point, dipole correction) then relaxed it for up to 12 steps, towards 0.12 eV/Å. Atoms tagged 0 stayed where the potentials put them, and those tagged 2 moved as one body. The undoped stacks' and crystalline oxides' values were calculated beforehand in the DFT code, with the same PAW files. A threshold shift is the vacuum step of a blank, which is the same stack with a layer of HfO₂, less this stack's.", "check_against_measurements": "This method missed its check: for six elements, differences between mean shifts were 0.32 V off, where 0.25 was allowed and predicting no change gives 0.44. That supports a large change's direction, and not its size. The other quantities are unchecked. No measured shift was compared for Ga. No measured shift was compared for Lu.", "limits": "There is no silicon channel, gate metal or fixed charge, and the layer was put at the interface by hand. The potentials have no explicit long-range electrostatics. PET-MAD's energies favour large dipoles more than r²SCAN's do, so it probably exaggerates differences between layers. The slab's free faces can set its gap. The melt's height is fixed by an assumed volume for each oxide, which the added thickness mostly repeats.", "note": "This is one small glass. Its step scatters from glass to glass by 0.6 to 1.2 V, depending on the layer, so only the mean of many is a prediction. A state's shares are as the DFT code divides it among the atoms, and another division would give other shares.", "zero_of_the_shifts": "The blank only adds HfO₂ to HfO₂, which should shift nothing, yet its vacuum step lies 0.26 ± 0.05 V from that of the stack with no layer, for an unknown cause. So the zero of these shifts is unsure by about that much, and those from the blank were mostly more negative than the measured ones.", "threshold_shift_of_all_cells_V": {"mean": 0.022, "standard_error": 0.071, "cells": 127, "mean_from_the_stack_with_no_layer": 0.288}, "r2SCAN": {"vacuum_step_hafnia_less_silica_eV": -2.139, "slab_gap_eV": 3.184, "highest_filled_state_shares": {"Si": 0.07, "O": 0.93, "Hf": 0.0, "Ga": 0.0, "Lu": 0.0}, "lowest_empty_state_shares": {"Si": 0.0, "O": 0.45, "Hf": 0.55, "Ga": 0.0, "Lu": 0.0}, "threshold_shift_V": 0.631, "largest_force_left_eV_per_angstrom": 0.065, "dopants": {"Ga": {"effective_coordination_number": 3.99, "oxygen_bond_angstrom": 1.864, "share_of_its_oxygens_on_Si": 0.38, "share_of_its_oxygens_on_Hf": 0.56}, "Lu": {"effective_coordination_number": 5.23, "oxygen_bond_angstrom": 2.198, "share_of_its_oxygens_on_Si": 0.19, "share_of_its_oxygens_on_Hf": 0.75}}, "Si_O_Si_bridges": 42, "oxygens_on_one_Si": 11, "O_O_bonds": 0}, "structure_from_the_learned_potentials": {"cell_angstrom": [10.5, 10.5, 29.0], "elements": "Si O O O O O O Si O Si O O Si O Si Si O O O O O O O Si O Si Si Si O Si O O Si O Si O O O Si Si O O O O O O Si Si O O O O O O Si Si O O O O O Si Si O O O O Si O Si O Si O Hf Hf O Hf Hf Hf O O Hf Hf O O Hf Hf O Hf O O O O O O O Hf O Hf Hf O O O Hf O O O O O O Hf O O Hf O O O Hf O O O Hf O O O Hf O Hf O O O O O O O Hf Hf O Hf Hf O O O O Ga Ga Lu O O Lu O O Lu Lu O O O O Ga O Ga O O O", "tags": "00010101010100010110011010101001110000010110100111100011001011001011111012222121222122121121212221111221221122111111122222211221112121211221211111111111111111111111", "positions_angstrom": [[4.192, 7.309, 6.334], [10.113, 2.678, 7.01], [5.676, 0.878, 5.212], [3.809, 4.744, 12.248], [7.445, 2.252, 6.718], [7.503, 9.012, 15.586], [2.158, 2.069, 6.489], [5.018, 8.642, 11.973], [2.629, 6.923, 6.107], [0.703, 0.202, 11.399], [1.363, 6.406, 8.435], [2.272, 6.49, 10.893], [7.486, 5.762, 8.669], [6.693, 7.176, 8.556], [5.198, 10.013, 6.032], [8.436, 0.292, 9.813], [8.448, 8.192, 6.468], [7.62, 5.201, 10.178], [9.776, 10.256, 10.634], [10.499, 6.681, 6.067], [5.989, 3.708, 5.345], [3.125, 2.934, 10.788], [10.485, 7.676, 10.162], [3.377, 1.341, 7.285], [3.079, 2.216, 13.318], [1.363, 6.176, 6.807], [0.749, 0.157, 14.592], [5.959, 2.256, 6.095], [4.469, 7.076, 12.397], [1.162, 3.162, 7.171], [6.44, 9.789, 7.053], [8.977, 3.888, 12.131], [0.922, 6.378, 9.967], [0.514, 9.463, 8.067], [8.837, 1.728, 7.315], [5.156, 6.067, 5.975], [8.263, 9.516, 8.871], [6.666, 4.734, 7.715], [5.213, 7.354, 9.173], [10.387, 4.804, 12.119], [4.788, 8.552, 5.428], [3.835, 4.632, 14.768], [4.692, 6.004, 9.963], [4.737, 2.256, 7.195], [6.665, 3.018, 11.359], [1.644, 3.34, 8.726], [6.424, 5.077, 6.121], [6.844, 1.573, 12.02], [3.824, 9.652, 12.312], [1.237, 3.968, 12.565], [9.954, 5.092, 18.043], [8.926, 6.031, 7.985], [8.643, 1.626, 8.923], [3.774, 10.405, 6.701], [2.767, 3.411, 12.319], [7.49, 4.388, 11.568], [4.245, 7.67, 7.932], [7.83, 5.786, 5.62], [5.219, 8.488, 10.348], [1.404, 4.589, 6.484], [1.597, 9.607, 10.633], [0.48, 9.082, 9.538], [8.938, 6.659, 6.475], [8.978, 0.225, 6.703], [9.981, 6.042, 13.034], [2.813, 1.052, 8.782], [0.112, 5.114, 10.531], [2.159, 2.194, 9.744], [0.994, 1.647, 10.759], [3.757, 6.067, 11.285], [8.013, 1.394, 13.191], [8.029, 9.513, 7.261], [7.338, 1.342, 15.649], [9.607, 1.523, 23.361], [4.359, 9.356, 22.26], [0.86, 7.918, 23.784], [6.108, 1.521, 23.361], [2.706, 5.149, 19.527], [9.607, 6.772, 23.36], [4.288, 9.318, 20.166], [2.609, 8.24, 21.967], [7.857, 9.359, 22.263], [2.608, 6.769, 23.357], [8.013, 5.606, 19.826], [0.855, 5.477, 23.726], [0.858, 4.106, 22.258], [9.95, 6.204, 19.659], [7.853, 5.479, 23.733], [2.225, 0.995, 19.8], [1.357, 3.442, 16.537], [7.859, 2.672, 23.787], [2.408, 10.304, 18.279], [6.108, 2.992, 21.972], [4.294, 1.356, 19.7], [7.859, 7.921, 23.788], [4.357, 7.918, 23.786], [7.856, 4.109, 22.261], [4.489, 4.24, 20.176], [9.204, 8.637, 16.631], [5.882, 10.474, 19.547], [6.585, 1.736, 18.717], [2.608, 2.989, 21.966], [4.356, 2.668, 23.786], [6.737, 10.307, 14.261], [7.853, 0.23, 23.736], [9.596, 0.27, 21.776], [6.399, 8.903, 12.798], [8.172, 4.365, 15.056], [0.86, 2.668, 23.785], [2.604, 0.265, 21.775], [2.898, 8.318, 18.997], [9.666, 8.118, 18.652], [1.018, 9.524, 20.197], [4.736, 2.95, 18.5], [8.892, 6.782, 16.074], [4.915, 10.118, 14.911], [2.349, 0.154, 14.882], [0.858, 9.356, 22.259], [9.607, 8.244, 21.972], [6.103, 0.269, 21.776], [0.855, 0.227, 23.728], [4.358, 4.107, 22.258], [2.605, 5.515, 21.774], [6.267, 4.275, 18.202], [6.072, 6.591, 14.926], [6.108, 6.77, 23.36], [6.102, 5.518, 21.774], [6.0, 5.795, 19.508], [0.169, 1.407, 19.245], [1.516, 6.821, 19.264], [4.358, 0.227, 23.731], [0.735, 4.474, 20.084], [6.109, 8.243, 21.972], [2.346, 2.88, 19.034], [9.596, 5.519, 21.775], [8.763, 2.494, 14.839], [0.37, 3.232, 18.164], [9.608, 2.994, 21.972], [2.608, 1.52, 23.358], [9.66, 10.072, 19.555], [4.358, 5.476, 23.73], [7.758, 9.687, 20.154], [4.085, 2.221, 16.738], [3.581, 4.708, 17.765], [5.07, 5.536, 13.838], [3.768, 0.516, 13.507], [8.011, 5.079, 17.148], [3.561, 8.258, 17.148], [6.616, 6.889, 17.954], [5.605, 7.974, 16.518], [8.864, 10.428, 17.718], [8.996, 2.819, 17.104], [3.697, 0.067, 16.633], [8.169, 6.285, 14.127], [10.457, 1.53, 14.922], [6.72, 5.264, 12.706], [4.122, 6.73, 19.551], [0.025, 9.432, 15.392], [3.114, 3.805, 16.167], [0.596, 0.016, 12.96], [7.817, 1.412, 17.441], [5.597, 1.107, 12.912], [5.6, 9.903, 17.689], [7.233, 0.531, 10.843]]}, "structure_after_r2SCAN": {"cell_angstrom": [10.5, 10.5, 29.0], "elements": "Si O O O O O O Si O Si O O Si O Si Si O O O O O O O Si O Si Si Si O Si O O Si O Si O O O Si Si O O O O O O Si Si O O O O O O Si Si O O O O O Si Si O O O O Si O Si O Si O Hf Hf O Hf Hf Hf O O Hf Hf O O Hf Hf O Hf O O O O O O O Hf O Hf Hf O O O Hf O O O O O O Hf O O Hf O O O Hf O O O Hf O O O Hf O Hf O O O O O O O Hf Hf O Hf Hf O O O O Ga Ga Lu O O Lu O O Lu Lu O O O O Ga O Ga O O O", "tags": "00010101010100010110011010101001110000010110100111100011001011001011111012222121222122121121212221111221221122111111122222211221112121211221211111111111111111111111", "positions_angstrom": [[4.192, 7.309, 6.334], [10.113, 2.678, 7.01], [5.676, 0.878, 5.212], [3.836, 4.778, 12.209], [7.445, 2.252, 6.718], [7.711, 9.147, 15.548], [2.158, 2.069, 6.489], [5.117, 8.686, 11.966], [2.629, 6.923, 6.107], [0.754, 0.214, 11.38], [1.363, 6.406, 8.435], [2.313, 6.572, 10.898], [7.486, 5.762, 8.669], [6.693, 7.176, 8.556], [5.198, 10.013, 6.032], [8.459, 0.289, 9.808], [8.448, 8.192, 6.468], [7.689, 5.24, 10.18], [9.807, 10.264, 10.634], [10.499, 6.681, 6.067], [5.989, 3.708, 5.345], [3.171, 2.928, 10.763], [10.497, 7.685, 10.175], [3.377, 1.341, 7.285], [3.21, 2.287, 13.303], [1.363, 6.176, 6.807], [0.924, 0.276, 14.562], [5.959, 2.256, 6.095], [4.557, 7.111, 12.402], [1.162, 3.162, 7.171], [6.44, 9.789, 7.053], [9.06, 3.934, 12.155], [0.964, 6.41, 9.974], [0.498, 9.452, 8.06], [8.837, 1.728, 7.315], [5.156, 6.067, 5.975], [8.263, 9.516, 8.871], [6.666, 4.734, 7.715], [5.213, 7.354, 9.173], [10.485, 4.832, 12.102], [4.788, 8.552, 5.428], [4.039, 4.81, 14.739], [4.711, 6.013, 9.969], [4.737, 2.256, 7.195], [6.744, 3.094, 11.355], [1.644, 3.34, 8.726], [6.424, 5.077, 6.121], [6.937, 1.643, 11.99], [3.937, 9.703, 12.321], [1.302, 3.971, 12.563], [10.176, 5.266, 18.015], [8.926, 6.031, 7.985], [8.643, 1.626, 8.923], [3.774, 10.405, 6.701], [2.842, 3.444, 12.285], [7.576, 4.454, 11.579], [4.245, 7.67, 7.932], [7.83, 5.786, 5.62], [5.252, 8.501, 10.339], [1.404, 4.589, 6.484], [1.629, 9.618, 10.6], [0.49, 9.086, 9.532], [8.938, 6.659, 6.475], [8.978, 0.225, 6.703], [10.113, 6.111, 12.969], [2.813, 1.052, 8.782], [0.196, 5.11, 10.512], [2.179, 2.204, 9.737], [1.014, 1.667, 10.754], [3.789, 6.11, 11.298], [8.149, 1.468, 13.113], [8.029, 9.513, 7.261], [7.552, 1.48, 15.568], [9.891, 1.783, 23.324], [4.643, 9.616, 22.223], [1.145, 8.177, 23.747], [6.392, 1.781, 23.324], [2.975, 5.377, 19.482], [9.891, 7.032, 23.323], [4.561, 9.568, 20.134], [2.893, 8.5, 21.93], [8.141, 9.619, 22.226], [2.893, 7.029, 23.32], [8.274, 5.81, 19.839], [1.139, 5.736, 23.689], [1.142, 4.366, 22.221], [10.214, 6.397, 19.614], [8.137, 5.739, 23.696], [2.506, 1.246, 19.769], [1.595, 3.608, 16.493], [8.143, 2.931, 23.75], [2.68, 10.552, 18.262], [6.393, 3.252, 21.934], [4.574, 1.603, 19.686], [8.143, 8.18, 23.75], [4.642, 8.177, 23.749], [8.141, 4.369, 22.224], [4.762, 4.472, 20.131], [9.402, 8.776, 16.613], [6.151, 10.715, 19.502], [6.848, 1.949, 18.633], [2.892, 3.249, 21.929], [4.64, 2.928, 23.748], [6.913, 10.399, 14.215], [8.137, 0.49, 23.698], [9.88, 0.53, 21.739], [6.51, 8.959, 12.771], [8.359, 4.518, 14.986], [1.145, 2.928, 23.748], [2.888, 0.525, 21.738], [3.15, 8.546, 18.997], [9.922, 8.313, 18.616], [1.296, 9.75, 20.159], [5.011, 3.17, 18.457], [9.136, 6.932, 16.005], [5.109, 10.199, 14.901], [2.522, 0.281, 14.871], [1.143, 9.616, 22.222], [9.891, 8.504, 21.935], [6.388, 0.529, 21.738], [1.139, 0.487, 23.691], [4.642, 4.367, 22.221], [2.889, 5.775, 21.737], [6.531, 4.491, 18.175], [6.266, 6.758, 14.915], [6.392, 7.029, 23.323], [6.386, 5.778, 21.737], [6.277, 6.012, 19.464], [0.426, 1.617, 19.189], [1.772, 7.042, 19.222], [4.643, 0.486, 23.694], [1.001, 4.701, 20.051], [6.393, 8.502, 21.935], [2.599, 3.116, 18.997], [9.88, 5.779, 21.738], [8.938, 2.646, 14.711], [0.612, 3.425, 18.115], [9.892, 3.253, 21.935], [2.892, 1.78, 23.321], [9.931, 10.281, 19.492], [4.642, 5.735, 23.693], [8.035, 9.942, 20.117], [4.344, 2.428, 16.709], [3.844, 4.924, 17.718], [5.248, 5.722, 13.819], [3.92, 0.598, 13.48], [8.26, 5.225, 17.067], [3.781, 8.481, 17.147], [6.909, 7.085, 17.904], [5.814, 8.152, 16.502], [9.109, 10.61, 17.664], [9.241, 2.996, 17.013], [3.935, 0.276, 16.602], [8.338, 6.471, 14.082], [10.621, 1.657, 14.836], [6.844, 5.372, 12.702], [4.393, 6.967, 19.52], [0.226, 9.566, 15.4], [3.345, 3.993, 16.146], [0.726, 0.038, 12.948], [8.066, 1.59, 17.346], [5.716, 1.202, 12.925], [5.855, 10.107, 17.661], [7.263, 0.561, 10.837]]}, "run_times": ["melt and quench of 2 cells with the learned potential PET-MAD, 64 runs (164 atoms): 2,019 to 6,539 s each on 4 vCPUs (AMD EPYC, Intel Xeon).", "r²SCAN relaxation, 128 runs (164 atoms): 152 to 1,283 s each on 16 vCPUs (AMD EPYC, Intel Xeon).", "HSE06 single point, 3 runs (164 atoms): 629 to 732 s each on 16 vCPUs (AMD EPYC)."]}